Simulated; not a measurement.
{"molecule": "Zr(OiPr)", "what": "How isopropoxozirconium ionises, takes up an electron and breaks into ions, in the gas", "formula": "C3H7OZr", "ligands": {"OiPr": "isopropoxo"}, "about": "Each species is calculated as one molecule in vacuum, in its lowest form found. Molecules are chosen to fill series, and some have never been made.", "series": ["The ions of M(OiPr), in the gas", "The ions of ZrX, in the gas", "The ions of ZrClₙ(OiPr), in the gas", "The ions of Zr(OiPr)ₙ, in the gas", "Ions by the loss of OiPr from M(OiPr), in the gas", "Ions by the loss of X from ZrX, in the gas", "Ions by the loss of OiPr from ZrClₙ(OiPr), in the gas", "Ions by the loss of OiPr from Zr(OiPr)ₙ, in the gas"], "method": {"program": "PySCF 2.15.1, with density fitting. Our own code converges most of its orbitals, by direct minimisation, moves the atoms, and does some of its sums in a faster order.", "structures": "Relaxed in ωB97X-D3(BJ) and def2-TZVP (def2-SVP on C and H past 12 atoms), with core potentials beyond Kr, and with diffuse s and p functions for an anion. Differences of its forces gave the harmonic vibrations. Hirshfeld's charges and spins rest on spherical, spin-restricted Hartree–Fock atoms in their ground configurations, with fractional fillings.", "search": "A neutral's shapes, conformers and spins were searched with the learned potential OrbMol-v2, and then with DFT. Each ion was relaxed in its likely spins, first in def2-SVP, from the neutral's structure, from forms that the potential proposed and, with up to 8 atoms, from stretched and bent ones. It's the lowest form that any start reached, even if its bonds changed. Other isomers weren't searched for, and may lie lower.", "energies": "Differences of single points on those structures, with all electrons and scalar relativity (X2C), in x2c-TZVPPall with diffuse s, p and d functions (on H, x2c-TZVPall with a diffuse s). Each electronic state is the lowest found in ωB97X-D3(BJ), and the other methods start from it. Open shells are unrestricted, and so is a singlet where that was found to lower it. The main method is ωB97M-V, whose VV10 term is added after convergence, and B2GP-PLYP is a double hybrid. Each species has the spin that is lowest in ωB97M-V, unless all three other functionals put another lower. PBE0, and r²SCAN more so, tend to spread a hole or an extra electron too widely, which makes such ions too stable. An anion counts only if it holds its electron, in ωB97M-V and at its own structure, since the energy of one that doesn't depends on the basis.", "CCSD(T)": "On BHandHLYP's determinant of the same state, in x2c-QZVPPall with diffuse s to f functions (on H, x2c-TZVPPall with diffuse s and p). The empty orbitals are cut to the natural ones with fillings over about 10⁻⁴, and MP2 adds the rest. The valence is correlated, with the outer core of groups 1 to 12 and the filled d shell of groups 13 and 14. It isn't extrapolated to a complete basis.", "shared_terms": "Every method's value includes the same spin–orbit shift, from two-component X2C with Boettger's screening, in a split-valence basis, with 30% exact and 70% non-collinear Slater exchange, whose spin part is scaled where a transition metal's spin would otherwise change. In tests that scaling itself lowered a state by up to 0.14 eV (2% of an ionisation energy), and which states had it isn't recorded. The shift can also miss much of a degenerate level's lowering, which matters most in small radicals of heavy metals. Adiabatic values and thresholds are for 0 K, with the same unscaled zero-point energies. Vertical ones have none. An affinity is positive where the anion lies below the neutral.", "neutrals_whose_search_was_refined_in_PBE0-D3(BJ)_in_dft": ["OiPr"]}, "checks_against_measurements": ["On 24 measured vertical ionisation energies of transition metals' compounds (d⁰ and d¹⁰ halides and oxides, metallocenes and two carbonyls), ωB97M-V is off by a mean of 0.22 eV (2.3%), which passes the limit of 5% that was set beforehand, as do its trends. It had no case like this one, so this counts as unchecked.", "On 23 measured adiabatic ionisation energies of transition metals' compounds (small oxides, carbonyls, Cp compounds and three monofluorides), ωB97M-V is off by a mean of 0.22 eV (2.9%), which passes the limit of 5% that was set beforehand, as do its trends. It had no case like this one, so this counts as unchecked.", "On 36 measured adiabatic electron affinities of transition metals' compounds (mostly oxides and carbonyls, with only two halides), ωB97M-V is off by a mean of 0.20 eV (9.8%), which passes the limit of 12% that was set beforehand, as do its trends. It had no case like this one, so this counts as unchecked.", "On 14 measured vertical detachment energies (two thirds of them of metal halides' closed-shell anions), ωB97M-V is off by a mean of 0.13 eV (2.7%), but that is too few to judge. It gave no value for 1 more. Its mean signed error is -2.0%, and its largest is 0.22 eV. Its differences between related molecules are 17% off, and 5 of the 5 that are clearly not zero have the right sign. The other methods' mean errors are PBE0-D3(BJ) 11.1% on 14, r²SCAN-D4 15.0% on 14, B2GP-PLYP-D3(BJ) 5.4% on 14, CCSD(T) 1.2% on 14.", "On 16 measured thresholds of dissociative ionisation (of halomethanes, three hydrides and three carbonyls), ωB97M-V is off by a mean of 0.25 eV (2.1%), which passes the limit of 3% that was set beforehand, as do its trends. It had no case like this one, so this counts as unchecked.", "Vertical affinities and the other thresholds have no check of their own."], "check_of_the_search": "120 of these molecules, of up to 25 atoms, were drawn at random and calculated again from other starts, with twice the search. Of 63 main-group ones, 59 kept their ionisation energies and adiabatic affinity within 0.05 eV (about 0.5% of an ionisation energy), and in 1 a value changed by over 0.2 eV or only one search found the ion. Of 57 with a transition metal, 54 kept their ionisation energies and adiabatic affinity within 0.05 eV (about 0.5% of an ionisation energy), and in none a value changed by over 0.2 eV or only one search found the ion.", "check_in_a_second_code": "Psi4 1.11 repeated ωB97M-V's single points for 56 small molecules drawn at random, from its own first guess and with no search for the electronic state. Of 99 adiabatic ionisation energies and affinities, 88 agree within 0.02 eV (about 0.2% of an ionisation energy, or 1% of an affinity), and 9 differ by over 0.1 eV. In 8 of those Psi4's total energies are the higher, as they would be if it stopped in a higher state. The median difference is 0.3 meV. ", "doubts": ["One determinant may give only part of the spin–orbit lowering of the free Zr, so thresholds that produce it may be too high.", "One determinant may give only part of the spin–orbit lowering of the free Zr⁺, so thresholds that produce it may be too high.", "One determinant may give only part of the spin–orbit lowering of the free Zr⁻, so thresholds that produce it may be too high.", "Some of these results are doubtful; see the notes after them."], "ionisation": {"vertical_ionisation_energy": {"eV": {"ωB97M-V": 5.95, "PBE0-D3(BJ)": 5.69, "r²SCAN-D4": 5.66, "B2GP-PLYP-D3(BJ)": 5.82, "CCSD(T)": 6.07}, "agreement": "They agree on its sign, and span 0.41 eV (7% of ωB97M-V's).", "of_which_eV": {"spin–orbit": 0.03}}, "adiabatic_ionisation_energy": {"eV": {"ωB97M-V": 5.9, "PBE0-D3(BJ)": 5.63, "r²SCAN-D4": 5.61, "B2GP-PLYP-D3(BJ)": 5.76, "CCSD(T)": 6.01}, "agreement": "They agree on its sign, and span 0.40 eV (7% of ωB97M-V's).", "of_which_eV": {"zero-point": 0.01, "spin–orbit": 0.03}}, "the_ion's_relaxation_from_the_neutral's_structure_in_ωB97M-V_eV": -0.06, "the_orbital_that_is_emptied_in_ωB97M-V": {"percent_on": {"Zr 5s": 87, "Zr 4d": 9, "beyond the free atoms' filled and partly filled shells": 4}, "rms_radius_Å": 2.1, "without_that_electron_it_is_a": "triplet"}}, "attachment": {"vertical_electron_affinity": {"eV": {"ωB97M-V": 0.18, "PBE0-D3(BJ)": 0.41, "r²SCAN-D4": 0.39, "B2GP-PLYP-D3(BJ)": 0.09, "CCSD(T)": 0.21}, "agreement": "They agree on its sign, and span 0.32 eV (178% of ωB97M-V's).", "of_which_eV": {"spin–orbit": -0.03}}, "adiabatic_electron_affinity": {"eV": {"ωB97M-V": 0.33, "PBE0-D3(BJ)": 0.52, "r²SCAN-D4": 0.51, "B2GP-PLYP-D3(BJ)": 0.22, "CCSD(T)": 0.33}, "agreement": "They agree on its sign, and span 0.30 eV (91% of ωB97M-V's).", "of_which_eV": {"zero-point": 0.04, "spin–orbit": -0.03}}, "anion's_vertical_detachment_energy": {"eV": {"ωB97M-V": 0.46, "PBE0-D3(BJ)": 0.64, "r²SCAN-D4": 0.61, "B2GP-PLYP-D3(BJ)": 0.38, "CCSD(T)": 0.47}, "agreement": "They agree on its sign, and span 0.26 eV (57% of ωB97M-V's).", "of_which_eV": {"spin–orbit": -0.03}}, "the_ion's_relaxation_from_the_neutral's_structure_in_ωB97M-V_eV": -0.11, "the_extra_electron's_orbital_in_the_relaxed_anion_in_ωB97M-V": {"percent_on": {"Zr 4d": 96, "beyond the free atoms' filled and partly filled shells": 4}, "rms_radius_Å": 1.6, "without_that_electron_it_is_a": "doublet"}}, "breaking": {"a_threshold_is": "The least energy that an electron has to bring, for two parts at rest in their lowest forms. An ion can appear later than that, since no barrier or rate of breaking is calculated, and attachment happens only at the molecule's resonances, which aren't calculated either. A negative threshold means that the step gives out energy. To break a bond into neutrals or an ion pair, an electron usually has to excite the molecule first, which can take several eV more than the energy given. Only the breaks that are listed were calculated, and another, such as one within a ligand or the loss of H2 or HX, may need less.", "breaks": [{"parts": [{"species": "Zr", "name": "zirconium atom", "spins": {"Zr": "triplet", "Zr⁺": "quartet", "Zr⁻": "quartet"}, "in_ωB97M-V_eV": {"adiabatic ionisation energy": 6.56, "adiabatic electron affinity": 0.29}}, {"species": "OiPr", "name": "isopropoxyl radical", "spins": {"OiPr": "doublet", "OiPr⁺": "singlet", "OiPr⁻": "singlet"}, "in_ωB97M-V_eV": {"adiabatic ionisation energy, to OiPr⁺ (rearranged)": 5.56, "adiabatic electron affinity": 1.72}, "notes": ["OiPr⁺ has 1 stretched or broken C–H bond (1.89 Å) and 1 new O–H contact at a bonding distance (0.98 Å).", "In the search's def2-SVP, the lowest form with the neutral's bonds is a triplet 4.2 eV higher, which may not be a minimum."]}], "thresholds": [{"bond dissociation energy at 0 K": "Zr(OiPr) → Zr + OiPr", "eV": {"ωB97M-V": 4.84, "PBE0-D3(BJ)": 4.82, "r²SCAN-D4": 4.8, "B2GP-PLYP-D3(BJ)": 4.95, "CCSD(T)": 5.06}, "agreement": "They agree on its sign, and span 0.26 eV (5% of ωB97M-V's).", "of_which_eV": {"zero-point": -0.09, "spin–orbit": -0.01}}, {"dissociative ionisation": "e⁻ + Zr(OiPr) → Zr⁺ + OiPr + 2 e⁻", "eV": {"ωB97M-V": 11.4, "PBE0-D3(BJ)": 11.14, "r²SCAN-D4": 11.16, "B2GP-PLYP-D3(BJ)": 11.47, "CCSD(T)": 11.69}, "agreement": "They agree on its sign, and span 0.55 eV (5% of ωB97M-V's).", "of_which_eV": {"zero-point": -0.09, "spin–orbit": 0.03}, "dissociation_energy_of_Zr(OiPr)⁺_into_these_in_ωB97M-V_eV": 5.5}, {"dissociative ionisation": "e⁻ + Zr(OiPr) → Zr + OiPr⁺ (rearranged) + 2 e⁻", "eV": {"ωB97M-V": 10.4, "PBE0-D3(BJ)": 10.47, "r²SCAN-D4": 10.49, "B2GP-PLYP-D3(BJ)": 10.55, "CCSD(T)": 10.73}, "agreement": "They agree on its sign, and span 0.33 eV (3% of ωB97M-V's).", "of_which_eV": {"zero-point": -0.04, "spin–orbit": -0.01}, "dissociation_energy_of_Zr(OiPr)⁺_into_these_in_ωB97M-V_eV": 4.5}, {"dissociative attachment": "e⁻ + Zr(OiPr) → Zr⁻ + OiPr", "eV": {"ωB97M-V": 4.55, "PBE0-D3(BJ)": 4.21, "r²SCAN-D4": 4.13, "B2GP-PLYP-D3(BJ)": 4.76, "CCSD(T)": 4.75}, "agreement": "They agree on its sign, and span 0.63 eV (14% of ωB97M-V's).", "of_which_eV": {"zero-point": -0.09, "spin–orbit": 0.03}, "dissociation_energy_of_Zr(OiPr)⁻_into_these_in_ωB97M-V_eV": 4.88}, {"dissociative attachment": "e⁻ + Zr(OiPr) → Zr + OiPr⁻", "eV": {"ωB97M-V": 3.11, "PBE0-D3(BJ)": 3.19, "r²SCAN-D4": 3.13, "B2GP-PLYP-D3(BJ)": 3.18, "CCSD(T)": 3.24}, "agreement": "They agree on its sign, and span 0.13 eV (4% of ωB97M-V's).", "of_which_eV": {"zero-point": -0.14, "spin–orbit": -0.01}, "dissociation_energy_of_Zr(OiPr)⁻_into_these_in_ωB97M-V_eV": 3.45}, {"ion pair": "e⁻ + Zr(OiPr) → Zr⁺ + OiPr⁻ + e⁻", "eV": {"ωB97M-V": 9.67, "PBE0-D3(BJ)": 9.51, "r²SCAN-D4": 9.49, "B2GP-PLYP-D3(BJ)": 9.7, "CCSD(T)": 9.86}, "agreement": "They agree on its sign, and span 0.37 eV (4% of ωB97M-V's).", "of_which_eV": {"zero-point": -0.14, "spin–orbit": 0.03}}]}], "notes": ["In ωB97M-V the lowest dissociative ionisation here is e⁻ + Zr(OiPr) → Zr + OiPr⁺ (rearranged) + 2 e⁻, at 10.40 eV. It's the lowest in the other methods too.", "Of the thresholds given, the lowest whose ion keeps its own bonds is e⁻ + Zr(OiPr) → Zr⁺ + OiPr + 2 e⁻, at 11.40 eV.", "In ωB97M-V the lowest dissociative attachment here is e⁻ + Zr(OiPr) → Zr + OiPr⁻, at 3.11 eV. It's the lowest in the other methods too."]}, "structures": [{"species": "Zr(OiPr)", "spin": "doublet", "⟨S²⟩_in_ωB97M-V": 0.77, "spins_relaxed": ["doublet", "quartet"], "electronic_energies_of_other_low_spins_over_this_one_eV": {"quartet": {"ωB97M-V": 0.41, "PBE0-D3(BJ)": 0.08, "r²SCAN-D4": 0.08, "B2GP-PLYP-D3(BJ)": 0.46}}, "starts_relaxed": {"by the learned potential": 50, "by DFT": 2}, "in_ωB97X-D3(BJ)": {"parts": [{"part": "Zr", "count": 1, "Hirshfeld_charge_e": 0.14, "Hirshfeld_spin": 1.0}, {"part": "OiPr", "count": 1, "distances_Å": {"Zr–O": 1.857}, "Hirshfeld_charge_e": -0.14, "Hirshfeld_spin": 0.0}], "zero_point_energy_eV": 2.68, "atoms_Å": "Zr 0.000 0.000 0.000; C -2.838 2.810 -0.463; C -2.395 1.720 -1.426; C -3.520 0.763 -1.787; O -1.332 0.986 -0.839; H -1.999 3.461 -0.209; H -3.628 3.416 -0.914; H -3.223 2.363 0.458; H -1.996 2.178 -2.338; H -4.332 1.303 -2.282; H -3.157 -0.016 -2.460; H -3.914 0.289 -0.885"}}, {"species": "Zr(OiPr)⁺", "spin": "triplet", "⟨S²⟩_in_ωB97M-V": 2.0, "spins_relaxed": ["singlet", "triplet"], "electronic_energies_of_other_low_spins_over_this_one_eV": {"singlet": {"ωB97M-V": 0.16, "PBE0-D3(BJ)": 0.23, "r²SCAN-D4": 0.21, "B2GP-PLYP-D3(BJ)": 0.21, "note": "This is a mixture of spins (⟨S²⟩ is 0.97 in ωB97M-V), so the pure singlet's gap may differ much. It's probably about twice as large."}}, "starts_relaxed": {"by the learned potential": 28, "by DFT": 4}, "in_ωB97X-D3(BJ)": {"parts": [{"part": "Zr", "count": 1, "Hirshfeld_charge_e": 0.96, "Hirshfeld_spin": 1.98}, {"part": "OiPr", "count": 1, "distances_Å": {"Zr–O": 1.809}, "Hirshfeld_charge_e": 0.03, "Hirshfeld_spin": 0.02}], "zero_point_energy_eV": 2.686, "atoms_Å": "Zr 0.000 0.000 0.000; C -2.828 2.801 -0.371; C -2.401 1.749 -1.372; C -3.500 0.785 -1.765; O -1.310 0.975 -0.779; H -1.992 3.446 -0.094; H -3.605 3.426 -0.816; H -3.238 2.334 0.527; H -1.957 2.212 -2.257; H -4.302 1.336 -2.261; H -3.132 0.026 -2.458; H -3.918 0.296 -0.882"}}, {"species": "Zr(OiPr)⁻", "spin": "triplet", "⟨S²⟩_in_ωB97M-V": 2.04, "spins_relaxed": ["singlet", "triplet", "quintet"], "electronic_energies_of_other_low_spins_over_this_one_eV": {"singlet": {"ωB97M-V": 0.31, "PBE0-D3(BJ)": 0.26, "r²SCAN-D4": 0.14, "B2GP-PLYP-D3(BJ)": 0.22, "note": "This is a mixture of spins (⟨S²⟩ is 1.03 in ωB97M-V), so the pure singlet's gap may differ much. It's probably about twice as large."}}, "starts_relaxed": {"by the learned potential": 32, "by DFT": 7}, "in_ωB97X-D3(BJ)": {"parts": [{"part": "Zr", "count": 1, "Hirshfeld_charge_e": -0.62, "Hirshfeld_spin": 1.96}, {"part": "OiPr", "count": 1, "distances_Å": {"Zr–O": 1.962}, "Hirshfeld_charge_e": -0.38, "Hirshfeld_spin": 0.04}], "zero_point_energy_eV": 2.644, "atoms_Å": "Zr 0.000 0.000 0.000; C -2.807 2.936 -0.485; C -2.355 1.857 -1.469; C -3.508 0.922 -1.833; O -1.298 1.134 -0.937; H -1.966 3.586 -0.234; H -3.615 3.544 -0.908; H -3.161 2.466 0.437; H -2.015 2.356 -2.392; H -4.335 1.474 -2.293; H -3.159 0.156 -2.530; H -3.872 0.421 -0.932"}}], "notes_on_the_results": {"doubts": ["In the reference determinant of B2GP-PLYP-D3(BJ), Zr(OiPr) is a mixture of spins (⟨S²⟩ is 0.95, against 0.75 for a pure doublet), which makes B2GP-PLYP-D3(BJ) less sure.", "In the reference determinant of B2GP-PLYP-D3(BJ), Zr(OiPr)⁻ is a mixture of spins (⟨S²⟩ is 2.30, against 2.00 for a pure triplet), which makes B2GP-PLYP-D3(BJ) less sure.", "In the reference determinant of B2GP-PLYP-D3(BJ), Zr(OiPr)⁻ at the neutral's structure is a mixture of spins (⟨S²⟩ is 2.31, against 2.00 for a pure triplet), which makes B2GP-PLYP-D3(BJ) less sure.", "In the reference determinant of B2GP-PLYP-D3(BJ), Zr(OiPr) at the anion's structure is a mixture of spins (⟨S²⟩ is 1.06, against 0.75 for a pure doublet), which makes B2GP-PLYP-D3(BJ) less sure."]}, "run_times": ["search over shapes, conformers and spins, with the learned potential OrbMol-v2 (12 atoms): 48 s on 4 vCPUs (AMD EPYC).", "ωB97X-D3(BJ) relaxations of a neutral species, with its vibrations, and its single points in four functionals and with spin–orbit coupling, and its ions at that structure, its Hartree–Fock orbitals and its dipole in small fields, in PySCF (12 atoms): 1,552 s on 8 vCPUs (AMD EPYC).", "CCSD(T) in a quadruple-zeta basis, in PySCF, 6 runs (12 atoms): 952 to 2,659 s each on 16 vCPUs (AMD EPYC).", "search over the ions' shapes, conformers and spins, with the learned potential OrbMol-v2, 2 runs (11 to 12 atoms): 45 to 86 s each on 4 vCPUs (AMD EPYC).", "ωB97X-D3(BJ) relaxations of a cation, with its vibrations, and its single points in four functionals and with spin–orbit coupling, in PySCF (12 atoms): 831 s on 8 vCPUs (Intel Xeon).", "ωB97X-D3(BJ) relaxations of an anion, with its vibrations, and its single points in four functionals and with spin–orbit coupling, in PySCF (12 atoms): 1,014 s on 8 vCPUs (AMD EPYC).", "ωB97X-D3(BJ) relaxations of a neutral species, with its vibrations, and its single points in four functionals and with spin–orbit coupling, and its ions at that structure, its Hartree–Fock orbitals and its dipole in small fields, in PySCF, 2 runs (1 to 11 atoms): 118 to 657 s each on 4 vCPUs (AMD EPYC).", "CCSD(T) in a quadruple-zeta basis, in PySCF, 3 runs (1 atoms): 18 to 35 s each on 4 vCPUs (AMD EPYC).", "ωB97X-D3(BJ) relaxations of a cation, with its vibrations, and its single points in four functionals and with spin–orbit coupling, in PySCF, 2 runs (1 to 11 atoms): 58 to 291 s each on 4 vCPUs (AMD EPYC).", "ωB97X-D3(BJ) relaxations of an anion, with its vibrations, and its single points in four functionals and with spin–orbit coupling, in PySCF, 2 runs (1 to 11 atoms): 65 to 451 s each on 4 vCPUs (AMD EPYC).", "CCSD(T) in a quadruple-zeta basis, in PySCF, 3 runs (11 atoms): 56 to 615 s each on 8 vCPUs (AMD EPYC)."]}